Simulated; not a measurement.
{"formula": "Sc3CoAl", "space_group": "C2/m", "property": "orbital make-up of the electronic states", "method": {"name": "r²SCAN, with Löwdin's projections of the states", "program": "our DFT code", "known_error": "In our tests on 61 crystals, our DFT code and VASP agreed within 0.05 eV on a centre and 1 point on a share nine times in ten, but another choice of orbitals often changes a share by 10 to 60% of itself, and typically moves a centre by 0.1 eV, or by 0.3 for an early metal's d and 0.7 for a metal's p."}, "notes": ["Our DFT code projects the states on free atoms' orbitals, made orthogonal by Löwdin's method, and our own script averages over energy, so counts and shares are approximate.", "A shell's centre is the mean energy of the middle 80% of its filled states, over all its element's atoms, and its marks are the means around their 10% and 90% points. Its count includes its share of the bonds, so a formally empty shell has one too.", "Energies are from the Fermi level, and states are counted down to −12 eV, or −17 for Sc 3d and Al 3p. A shell may have gaps between its marks, so its centre is a mean and needn't be a level. Weight in a distant band can pull a mark far out, and the centre too.", "Densities of states are of both spins, and are converged to about 5%, except beside narrow peaks and in dips. Those at the Fermi level are averaged over about 0.1 eV, so beside a steep edge they take in its tail.", "The rest of the states lies in shells that aren't named, such as most elements' outer s, or in no orbital, as between the atoms. Most metals' empty p shells aren't projected on, so their neighbours' counts and shares take in part of that weight.", "The d shell of Sc is wide enough to take in part of the neighbours' states, so its weight in the filled states and at the Fermi level can be too high.", "The remaining notes are on the crystal's structure and ground state.", "r²SCAN puts the magnetic metals Cr, Fe and Co too low in energy beside many of their compounds, so one that has been made can seem unstable, most of all where that element is among its competing phases."], "caution": "The crystal's structure or ground state is in some doubt; see the notes after the results.", "structure": {"cell": {"a": 15.083, "b": 3.986, "c": 6.375, "beta": 93.86}, "sites": [["Sc", "4i", 0.0033, 0, 0.248], ["Sc", "4i", 0.2132, 0, 0.3332], ["Sc", "4i", 0.3522, 0, 0.0144], ["Co", "4i", 0.167, 0, 0.7243], ["Al", "4i", 0.4018, 0, 0.4777]], "relaxed_in": "r²SCAN", "starting_structure": "a calculated one from the Alexandria database"}, "values": {"filled_shells": {"Sc 3d": {"electrons_per_atom": 1.9, "centre_eV": -1.35, "lower_mark_eV": -3.3, "upper_mark_eV": -0.2}, "Co 3d": {"electrons_per_atom": 8.0, "centre_eV": -1.62, "lower_mark_eV": -2.4, "upper_mark_eV": -0.7}, "Al 3p": {"electrons_per_atom": 2.6, "centre_eV": -2.41, "lower_mark_eV": -4.7, "upper_mark_eV": -0.5}}, "states_at_the_fermi_level_per_eV_per_atom": 0.74, "mean_states_per_eV_per_atom_in_ranges_from_the_fermi_level": {"−1.5 to 0 eV": 1.06, "−0.3 to 0 eV": 0.89, "0 to 0.3 eV": 0.66, "0 to 1.5 eV": 1.0}, "shares_at_the_fermi_level_percent": {"Sc 3d": 60, "Co 3d": 15, "Al 3p": 11, "the rest": 14}, "states_at_the_fermi_level_per_eV_per_atom_of_its_element": {"Sc 3d": 0.74, "Co 3d": 0.55, "Al 3p": 0.41}}, "ground_state": {"method": "r²SCAN", "program": "our DFT code", "energy_above_hull_meV_per_atom": 87, "magnetic_order": "antiferromagnetic", "kind_of_order_is_decided_in_this_method": false}, "notes_on_the_results": {"notes": ["Within 1.5 eV of the Fermi level the density of states, per eV and atom and averaged over about 0.1 eV, is highest (1.78) at the lower end of that range. Within 1.5 eV of the Fermi level it is lowest (0.65) at +0.15 eV.", "The remaining notes are on the crystal's structure and ground state.", "The magnetic order is undecided, since the lowest states are too close to rank with confidence. Only some starts reach its moments, and DFT often gives such a metal moments that the real one lacks, so this one's may not be real."]}, "run_times": {"this_property": ["Our DFT code, r²SCAN single point with density of states (20 atoms, 162 k-points, 935-point k-mesh for the density of states, spin-polarised): 6.0 min on 32 vCPUs (AMD EPYC)."]}}